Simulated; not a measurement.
{"material": "Pnma LaScO₃(100) on Fm-3m Al(110)", "what": "A dielectric film's permittivity, and the inverse capacitance of its ideal interface, calculated in r²SCAN+rVV10", "check_against_measurements": "The interface capacitance from this method failed its check against measurements, so it is only an ideal, abrupt interface's and shouldn't be taken for a real device's. On six measured capacitors it did worse than guessing, being about 60 m²/F too low for two of amorphous Al₂O₃, for which sapphire stood in, and from 7 too low to 9 too high for the others. The permittivities were far better than guessing, but also missed the bars that were set beforehand: the static one through a few crystals with soft modes, and the electronic one narrowly.", "cell": {"method": "Both lattices are from r²SCAN+rVV10 in VASP, and the electrode is strained to fit the film. This is the pair's smallest fit, whose faces needn't be those that would grow. The learned potential PET-MAD, with D3's dispersion, relaxed 32 placings and chose the endings and how the two lie. r²SCAN+rVV10 in our DFT code then relaxed the stack to 0.01 eV/Å, within any symmetry that it nearly had, and with the electrode's last 3 Å held where that potential left it. The DFT runs have no spin. It wasn't searched for unstable modes, and nothing tests whether the two would react.", "film": {"bulk_lattice_lengths_A": [5.786, 8.083, 5.672], "atoms": 90, "thickness_between_outer_atoms_A": 24.9, "plane_at_the_interface_before_relaxing": "2 O"}, "electrode": {"bulk_lattice_lengths_A": [3.978, 3.978, 3.978], "atoms": 28, "thickness_between_outer_atoms_A": 8.3, "plane_at_the_interface_before_relaxing": "4 Al", "strain_in_the_plane": "+1.6% and +0.8%"}, "shortest_distance_across": "1.77 Å, from the electrode's Al to the film's O"}, "definitions": "The permittivity is along the film's normal. For a film of thickness t, 1/C per area is t/(ε ε₀) plus this one interface's inverse capacitance, and a capacitor's other interface adds its own. t counts from where the film would begin if all its atoms had the density of its middle, and each Å by which that plane is moved into the film adds 11.29/ε m²/F. A negative value only means that the film acts thinner than t. The added oxide thickness is the same quantity in Å of SiO₂. The electrode's imperfect screening is included. A small part of that, the Fermi level's rise within its bands, was worked out from its levels outside the program. Here t counts from 1.32 Å above the electrode's highest atom. Our DFT code's own output counts t from the input's dielectric_boundary, midway between the two sides, and lacks that small part, so it prints another value.", "with_relaxed_ions": {"method": "r²SCAN+rVV10, on 5×3 k-points with 0.15 eV of Gaussian smearing. A charged sheet over the film draws in 3×10¹² electrons per cm², and the values come from a straight line through the potential's change in the film. The ions relax in its field, at 0 K, with the film free along its normal and in shear but clamped in its plane. Constant forces cancel those that the first relaxation left.", "program": "Our DFT code (PAW, 500 eV)", "known_error": "The permittivity was a median of 4% from measurements at room temperature, on 39 crystals, but four of the five measured above 30 came out 18 to 110% too high. The inverse capacitance failed its check, and in trials on about 40 stacks a thicker film, a tighter relaxation or an electrode's finer k-mesh moved it by up to 0.8 m²/F, but for one that then fell into another structure.", "warnings": ["Some of these results are doubtful; see the notes after them."], "errors_from_the_lines_bend_and_any_leak_alone": {"permittivity": 0.5, "inverse_capacitance_m2_per_F": 0.09}, "static_permittivity": 27.8, "inverse_interface_capacitance_m2_per_F": 0.4, "added_oxide_thickness_A": 0.1, "notes_on_the_results": {"warnings": ["The gate stack's results may be inaccurate because the permittivity varies by 1.7% near the middle of the film. Use a thicker film of one material."]}}, "with_frozen_ions": {"method": "r²SCAN+rVV10, on 5×3 k-points with 0.15 eV of Gaussian smearing. A charged sheet over the film draws in 3×10¹² electrons per cm², and the values come from a straight line through the potential's change in the film. The ions are frozen.", "program": "Our DFT code (PAW, 500 eV)", "known_error": "The permittivity was 5% too high on average, against 36 measured crystals. This inverse capacitance wasn't compared with measurements. A k-mesh twice as fine moved it by up to 0.3 m²/F on ten electrodes. VASP repeated it within 0.5 on five of the six stacks that had a value in both codes.", "errors_from_the_lines_bend_and_any_leak_alone": {"permittivity": 0.0009, "inverse_capacitance_m2_per_F": 0.006}, "electronic_permittivity": 4.65, "inverse_interface_capacitance_m2_per_F": 0.3, "added_oxide_thickness_A": 0.1}, "bulk_crystal": {"method": "The dielectric response of the film's bulk crystal in r²SCAN+rVV10, along the film's normal, at 0 K and in a fixed cell", "program": "our DFT code", "known_error": "Against measurements, the electronic value was 5% too high on average (41 crystals). The static one was a median of 5% off (43), but up to 60% too high where a mode is soft, and over three times too high in rutile.", "pressure_at_this_lattice_GPa": -0.8, "static_permittivity": 28.2, "electronic_permittivity": 4.65}, "structure": {"about": "As relaxed above. The first 90 atoms are the film's.", "cell_in_the_plane_A": [[5.672, 0.0], [0.0, 8.083]], "symbols": "O O La O Sc Sc O La O O O O La O Sc Sc O La O O O O La O Sc Sc O La O O O O La O Sc Sc O La O O O O La O Sc Sc O La O O O O La O Sc Sc O La O O O O La O Sc Sc O La O O O O La O Sc Sc O La O O O O La O Sc Sc O La O O Al Al Al Al Al Al Al Al Al Al Al Al Al Al Al Al Al Al Al Al Al Al Al Al Al Al Al Al", "positions_A": "3.71 3.92 41.06; 3.71 0.12 41.06; 2.93 6.06 40.33; 0.49 2.02 40.43; 5.49 0.09 40.14; 5.49 3.94 40.14; 5.29 6.06 40.07; 2.79 2.02 40.02; 1.62 4.42 39.03; 1.62 7.70 39.03; 4.55 3.64 38.41; 4.55 0.40 38.41; 0.09 6.06 37.59; 2.28 2.02 37.48; 2.80 0.01 37.33; 2.80 4.03 37.33; 3.36 6.06 37.25; 5.61 2.02 37.01; 1.16 4.46 36.12; 1.16 7.66 36.12; 3.97 3.64 35.59; 3.97 0.40 35.59; 2.76 6.06 34.69; 0.53 2.02 34.59; -0.02 -0.01 34.41; -0.02 4.05 34.41; 5.10 6.06 34.24; 2.88 2.02 34.17; 1.66 4.47 33.24; 1.66 7.65 33.24; 4.50 3.62 32.71; 4.50 0.42 32.71; 0.05 6.06 31.78; 2.27 2.02 31.72; 2.82 0.00 31.54; 2.82 4.04 31.54; 3.38 6.06 31.35; 5.60 2.02 31.29; 1.15 4.45 30.36; 1.15 7.67 30.36; 3.98 3.62 29.83; 3.98 0.42 29.83; 2.76 6.06 28.90; 0.54 2.02 28.83; -0.01 0.00 28.65; -0.01 4.04 28.65; 5.11 6.06 28.47; 2.88 2.02 28.40; 1.66 4.46 27.47; 1.66 7.66 27.47; 4.50 3.62 26.95; 4.50 0.42 26.95; 0.05 6.06 26.01; 2.27 2.02 25.94; 2.82 0.00 25.77; 2.82 4.04 25.77; 3.37 6.06 25.59; 5.60 2.02 25.51; 1.14 4.45 24.59; 1.14 7.67 24.59; 3.98 3.62 24.06; 3.98 0.41 24.06; 2.76 6.06 23.13; 0.53 2.02 23.05; -0.01 -0.01 22.88; -0.01 4.05 22.88; 5.11 6.06 22.70; 2.87 2.02 22.65; 1.68 4.44 21.72; 1.68 7.68 21.72; 4.51 3.65 21.16; 4.51 0.39 21.16; 0.02 6.06 20.22; 2.30 2.02 20.20; 2.82 0.01 20.00; 2.82 4.03 20.00; 3.32 6.06 19.80; 5.62 2.02 19.78; 1.10 4.38 18.90; 1.10 7.74 18.90; 3.91 3.64 18.22; 3.91 0.40 18.22; 2.85 6.06 17.35; 0.45 2.02 17.37; 0.01 8.04 17.21; 0.01 4.08 17.21; 5.16 6.06 17.31; 2.78 2.02 16.84; 1.76 4.25 16.11; 1.76 7.87 16.11; 4.51 8.08 6.00; 0.26 2.02 7.29; 4.52 4.04 8.75; 0.26 2.02 10.14; 4.51 4.02 11.54; 0.29 2.02 13.02; 4.50 4.03 14.27; 4.51 4.04 6.00; 0.26 6.06 7.29; 4.52 8.08 8.75; 0.26 6.06 10.13; 4.51 0.02 11.54; 0.25 6.06 12.93; 4.50 0.01 14.27; 1.68 8.08 6.00; 3.10 2.02 7.29; 1.68 4.04 8.75; 3.10 2.02 10.15; 1.68 4.03 11.51; 3.04 2.02 13.09; 1.65 4.14 14.35; 1.68 4.04 6.00; 3.10 6.06 7.29; 1.68 8.08 8.75; 3.10 6.06 10.14; 1.68 8.09 11.51; 3.10 6.06 12.98; 1.65 7.98 14.35"}, "run_times": ["structure search with the learned potential PET-MAD and D3 (118 atoms): 203 s on 16 vCPUs (Intel Xeon).", "r²SCAN+rVV10 relaxation of the stack in our DFT code (118 atoms): 696 s on 16 vCPUs (AMD EPYC).", "r²SCAN+rVV10 gating of the stack with frozen ions in our DFT code (118 atoms): 474 s on 16 vCPUs (AMD EPYC).", "r²SCAN+rVV10 gating of the stack with relaxed ions in our DFT code (118 atoms): 1,022 s on 32 vCPUs (AMD EPYC).", "r²SCAN+rVV10 dielectric response of the bulk crystal in our DFT code (20 atoms): 153 s on 16 vCPUs (AMD EPYC)."]}